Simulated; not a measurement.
{"formula": "RbLiPdCl6", "space_group": "P312", "property": "band gap", "method": {"name": "HSE06, without phonons or spin–orbit coupling, but for the values that name the coupling", "program": "dft", "known_error": "We have no test on such crystals, and in our tests on nine compounds of Pd, Pt or Ir without moments, none an oxide, fluoride or chloride, HSE06 missed the measured gap by 0.3 eV on average, either way."}, "notes": ["If this gap lies between the filled and the empty d levels of Pd, excitations within that shell can absorb light far below it.", "HSE06's band edges were sought on its k-mesh, at points where the ground state's bands lie at or near their edges, and where its own levels pointed to a narrower gap. So a place that symmetry doesn't fix is usually taken from those bands, and is only rough.", "Coordinates of k are in the reciprocal axes of the conventional cell."], "structure": {"cell": {"a": 6.26, "c": 7.285}, "sites": [["Rb", "1a", 0, 0, 0], ["Li", "1d", "1/3", "2/3", 0.5], ["Pd", "1f", "2/3", "1/3", 0.5], ["Cl", "6l", 0.3731, 0.0215, 0.6851]], "relaxed_in": "r²SCAN+rVV10", "starting_structure": "a calculated one from the Alexandria database"}, "values": {"band_gap_eV": 2.82, "gap_type": "indirect, but nearly direct", "valence_top_at": "M", "conduction_bottom_at": "near k = (0.64, −0.32, 0.16)", "least_direct_gap_eV": 2.84, "least_direct_gap_at": "near k = (0.67, −0.33, 0.08)", "band_gap_with_spin_orbit_eV": 2.79}, "ground_state": {"method": "r²SCAN+rVV10", "program": "dft", "energy_above_hull_meV_per_atom": 77, "band_gap_eV": 1.8, "magnetic_order": "none"}, "notes_on_the_results": {"notes": ["The gap with spin–orbit coupling is HSE06's, less the 0.03 eV that the coupling takes from the gap in r²SCAN on this structure."]}, "run_times": {"this_property": ["HSE06 single point with band energies (9 atoms, 4×4×4 k-mesh, bands at 4 k-points): 42 s on 16 vCPUs (Intel Xeon).", "r²SCAN single point, 2 runs (9 atoms): 9 s (4×4×4 k-mesh) and 20 s (180 k-points) on 4 vCPUs (Intel Xeon).", "r²SCAN single point with band energies, 3 runs (9 atoms, 4×4×4 k-mesh): from 23 s (bands at 43 k-points) to 38 s (bands at 48 k-points) on 4 vCPUs (Intel Xeon), summing to 92 s.", "r²SCAN+SOC single point with band energies (9 atoms, 4×4×4 k-mesh, with a search for the band edges over many further k-points): 31 s on 16 vCPUs (Intel Xeon).", "Together these used 28 vCPU-minutes.", "Of these, the runs added for a study of the band edges with spin–orbit coupling (methods run: r²SCAN, r²SCAN+SOC) used 16 vCPU-minutes.", "A calculation may also rest on runs that weren't added for it."]}}